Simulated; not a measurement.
{"formula": "YOF", "space_group": "P4/nmm", "property": "infrared spectrum", "method": {"name": "r²SCAN, from the harmonic vibrations at Γ and the Born charges", "program": "dft", "known_error": "In our tests of r²SCAN on 200 measured infrared and Raman lines of 41 crystals, half of the frequencies were within 1.6% and nine in ten within 7%, soft ones worst, but no intensity was compared with a measurement."}, "notes": ["By symmetry, the optical modes are 2A1g + B1g + 3Eg, seen in Raman spectra alone; and 2A2u + 2Eu, seen in infrared spectra alone.", "Only a few kinds of bond are examined in naming a mode's motion, so it may also stretch others.", "The lines are at their harmonic, transverse frequencies, and a negative one is imaginary. Stability away from Γ wasn't calculated. Intensities are areas, averaged over directions and for a mole of the formula as it's written. A relative one has the largest as 100, and is null where symmetry forbids the line. Brackets give the direction of the field that is absorbed. Only the main shares of the kinetic energy are given.", "The remaining notes are on the crystal's structure and ground state.", "A crystal with this formula and space group has been made, but this one began from another, predicted structure, and needn't have the same arrangement of atoms.", "The gap in r²SCAN is typically 20 to 30% too narrow, by our tests."], "structure": {"origin_choice": 2, "cell": {"a": 3.866, "c": 5.495}, "sites": [["Y", "2c", 0.25, 0.25, 0.1971], ["O", "2a", 0.75, 0.25, 0], ["F", "2c", 0.25, 0.25, 0.5988]], "relaxed_in": "r²SCAN", "starting_structure": "a guess, made by putting other elements into a known structure and scaling its cell"}, "values": {"infrared_active_lines": 4, "strongest_line_cm-1": null, "as_calculated_for_the_unstable_structure": {"strongest_line_cm-1": 414, "its_intensity_km_per_mol": 1068, "total_intensity_km_per_mol": 1707, "highest_polar_longitudinal_frequency_cm-1": 626, "lines": [{"frequency_cm-1": -93, "symmetry": "Eu (⊥ c)", "relative_intensity": 19, "raman_active": false, "kinetic_energy": "F 84%"}, {"frequency_cm-1": 123, "symmetry": "Eg", "relative_intensity": null, "raman_active": true, "kinetic_energy": "Y 62%, F 36%"}, {"frequency_cm-1": 215, "symmetry": "Eg", "relative_intensity": null, "raman_active": true, "kinetic_energy": "F 64%, Y 36%"}, {"frequency_cm-1": 271, "symmetry": "A1g", "relative_intensity": null, "raman_active": true, "kinetic_energy": "Y 74%, F 26%"}, {"frequency_cm-1": 351, "symmetry": "A2u (∥ c)", "relative_intensity": 34, "raman_active": false, "kinetic_energy": "F 71%, Y 24%", "motion": "stretches Y–F"}, {"frequency_cm-1": 372, "symmetry": "B1g", "relative_intensity": null, "raman_active": true, "kinetic_energy": "O 100%", "motion": "stretches Y–O"}, {"frequency_cm-1": 375, "symmetry": "A1g", "relative_intensity": null, "raman_active": true, "kinetic_energy": "F 74%, Y 26%", "motion": "stretches Y–F"}, {"frequency_cm-1": 414, "symmetry": "Eu (⊥ c)", "relative_intensity": 100, "raman_active": false, "kinetic_energy": "O 86%", "motion": "stretches Y–O"}, {"frequency_cm-1": 532, "symmetry": "A2u (∥ c)", "relative_intensity": 7, "raman_active": false, "kinetic_energy": "O 82%", "motion": "stretches Y–O"}, {"frequency_cm-1": 556, "symmetry": "Eg", "relative_intensity": null, "raman_active": true, "kinetic_energy": "O 98%", "motion": "stretches Y–O"}]}}, "ground_state": {"method": "r²SCAN", "program": "dft", "energy_above_hull_meV_per_atom": 114, "magnetic_order": "none"}, "notes_on_the_results": {"notes": ["No line or strength counts as a value, since the structure is unstable.", "The Born charges, as means over directions and each element's atoms, are 3.60 for Y, −2.27 for O and −1.32 for F. A line's dipole needn't follow from the mean Born charges, since their principal values run from −2.63 to −1.55 for O and from −1.81 to −1.08 for F.", "An imaginary frequency means that in r²SCAN the crystal would distort along that vibration. Moving the atoms along the vibration at 93i cm⁻¹ would lower the space group to Aem2 or Pmn2_1, or further, depending on how its components are combined.", "The remaining notes are on the crystal's structure and ground state.", "The crystal lies 114 meV per atom above another structure of this formula, a measured one (COD 2106385) in space group R-3m."]}, "run_times": {"this_property": ["r²SCAN DFPT Γ-point phonons, permittivity and Born charges with their ground state (6 atoms, 108 k-points, further k-points of its own for the field's response): 21 s on 4 vCPUs (AMD EPYC)."]}}